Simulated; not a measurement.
{"series": "the reactions of one O vacancy (at O270, a vacancy of O) in a stack of HfO₂/SiO₂ on Si(001), by the reagent", "what_changes": "the reagent", "about": "These values are gathered from the members' own records, and the series may have further members that aren't given here. A pair of members is compared in the methods that have both. The methods disagree on it if two put it in opposite orders, each by more than any stated margin, and it's otherwise too close to tell if one is within that margin. Signs are counted likewise. A percentage is null where the mean size is within the margin. Agreement between methods doesn't show that they're right.", "quantities": [{"quantity": "the barrier from the start, in eV", "methods_and_checks": [{"for": ["H that leaves"], "about": "Plane-wave PAW DFT, with waves that fade out about a cutoff of 510 eV and end at 561, the one k-point (¼, ¼, ¼) and 0.01 eV of Gaussian smearing. A learned potential proposed each route, and r²SCAN and HSE06 each relaxed its ends and its elastic band, unless a member's note says otherwise. The other hybrids are single points on HSE06's path, and the other functionals on r²SCAN's. Each member has its own lowest route, so the partner atoms can differ, as well as what the series changes. A route has a start and an end. Each is this route's own local minimum, with the reactants or the products side by side, and their lowest form can lie well under it. Against 10 measured activation energies of H₂'s reaction with dangling bonds and of the H's loss, with zero-point terms, HSE06 was 0.35 eV off on average (16% of their size). That missed our marks, but beat predicting no change between like cases. The others' mean misses were: HISS 0.36 eV (17%), r²SCAN 0.39 eV (18%). At the Si and Ge of a channel, its barriers counted from H₂ in the gas were on average 0.33 eV too low (21%), and its energies to free an H atom 0.48 eV too high (18%). Some of the measured barriers count from H₂ dissolved in the oxide, which could move that first error by 0.1 eV (6%) either way. Those are all in Si, SiGe, SiC or SiO₂, and no other material's, passivant's or step's energy was checked."}, {"for": ["H₂"], "about": "Plane-wave PAW DFT, with waves that fade out about a cutoff of 510 eV and end at 561, the one k-point (¼, ¼, ¼) and 0.01 eV of Gaussian smearing. A learned potential proposed each route, and r²SCAN and HSE06 each relaxed its ends and its elastic band, unless a member's note says otherwise. The other hybrids are single points on HSE06's path, and the other functionals on r²SCAN's. Each member has its own lowest route, so the partner atoms can differ, as well as what the series changes. A route has a start and an end. Each is this route's own local minimum, with the reactants or the products side by side, and their lowest form can lie well under it. A site alone was relaxed once from the clean stack's structure, with no search for lower forms. Against 10 measured activation energies of H₂'s reaction with dangling bonds and of the H's loss, with zero-point terms, HSE06 was 0.35 eV off on average (16% of their size). That missed our marks, but beat predicting no change between like cases. The others' mean misses were: HISS 0.36 eV (17%), r²SCAN 0.39 eV (18%). At the Si and Ge of a channel, its barriers counted from H₂ in the gas were on average 0.33 eV too low (21%), and its energies to free an H atom 0.48 eV too high (18%). Some of the measured barriers count from H₂ dissolved in the oxide, which could move that first error by 0.1 eV (6%) either way. Those are all in Si, SiGe, SiC or SiO₂, and no other material's, passivant's or step's energy was checked."}], "members": [{"member": "H that leaves", "note": "The step is H in the O vacancy → the vacancy + H on a nearby anion, in a cell of charge +1.", "HSE06": 1.97, "HISS": 2.18, "r²SCAN": 1.99}, {"member": "H₂", "note": "The step is the O vacancy + H₂ → 2 H on its cations. The two paths differ in whether O173–Hf208 changes, so some of the functionals' spread may come from that.", "HSE06": 0.3, "HISS": 0.35, "r²SCAN": 0.27, "r²SCAN+rVV10": 0.27, "RPBE": 0.31}], "agreement": {"margin": 0.05, "all methods": {"on_each_member's_sign": {"agree": 2, "disagree": 0}, "on_each_pair's_order": {"agree": 1, "disagree": 0}}, "HISS against HSE06": {"on_each_member's_sign": {"agree": 2, "disagree": 0}, "on_each_pair's_order": {"agree": 1, "disagree": 0}, "mean_difference": 0.13, "mean_absolute_difference_as_percent_of_the_mean_size": 11.5, "mean_absolute_difference_in_changes_between_members_as_percent_of_their_mean_size": 9.6}, "r²SCAN against HSE06": {"on_each_member's_sign": {"agree": 2, "disagree": 0}, "on_each_pair's_order": {"agree": 1, "disagree": 0}, "mean_difference": -0.005, "mean_absolute_difference_as_percent_of_the_mean_size": 2.2, "mean_absolute_difference_in_changes_between_members_as_percent_of_their_mean_size": 3.0}}}, {"quantity": "the reverse barrier, in eV", "methods_and_checks": [{"for": ["H that leaves"], "about": "Plane-wave PAW DFT, with waves that fade out about a cutoff of 510 eV and end at 561, the one k-point (¼, ¼, ¼) and 0.01 eV of Gaussian smearing. A learned potential proposed each route, and r²SCAN and HSE06 each relaxed its ends and its elastic band, unless a member's note says otherwise. The other hybrids are single points on HSE06's path, and the other functionals on r²SCAN's. Each member has its own lowest route, so the partner atoms can differ, as well as what the series changes. A route has a start and an end. Each is this route's own local minimum, with the reactants or the products side by side, and their lowest form can lie well under it. Against 10 measured activation energies of H₂'s reaction with dangling bonds and of the H's loss, with zero-point terms, HSE06 was 0.35 eV off on average (16% of their size). That missed our marks, but beat predicting no change between like cases. The others' mean misses were: HISS 0.36 eV (17%), r²SCAN 0.39 eV (18%). At the Si and Ge of a channel, its barriers counted from H₂ in the gas were on average 0.33 eV too low (21%), and its energies to free an H atom 0.48 eV too high (18%). Some of the measured barriers count from H₂ dissolved in the oxide, which could move that first error by 0.1 eV (6%) either way. Those are all in Si, SiGe, SiC or SiO₂, and no other material's, passivant's or step's energy was checked."}, {"for": ["H₂"], "about": "Plane-wave PAW DFT, with waves that fade out about a cutoff of 510 eV and end at 561, the one k-point (¼, ¼, ¼) and 0.01 eV of Gaussian smearing. A learned potential proposed each route, and r²SCAN and HSE06 each relaxed its ends and its elastic band, unless a member's note says otherwise. The other hybrids are single points on HSE06's path, and the other functionals on r²SCAN's. Each member has its own lowest route, so the partner atoms can differ, as well as what the series changes. A route has a start and an end. Each is this route's own local minimum, with the reactants or the products side by side, and their lowest form can lie well under it. A site alone was relaxed once from the clean stack's structure, with no search for lower forms. Against 10 measured activation energies of H₂'s reaction with dangling bonds and of the H's loss, with zero-point terms, HSE06 was 0.35 eV off on average (16% of their size). That missed our marks, but beat predicting no change between like cases. The others' mean misses were: HISS 0.36 eV (17%), r²SCAN 0.39 eV (18%). At the Si and Ge of a channel, its barriers counted from H₂ in the gas were on average 0.33 eV too low (21%), and its energies to free an H atom 0.48 eV too high (18%). Some of the measured barriers count from H₂ dissolved in the oxide, which could move that first error by 0.1 eV (6%) either way. Those are all in Si, SiGe, SiC or SiO₂, and no other material's, passivant's or step's energy was checked."}], "members": [{"member": "H that leaves", "note": "The step is H in the O vacancy → the vacancy + H on a nearby anion, in a cell of charge +1.", "HSE06": 0.59, "HISS": 0.7, "r²SCAN": 0.53}, {"member": "H₂", "note": "The step is the O vacancy + H₂ → 2 H on its cations. The two paths differ in whether O173–Hf208 changes, so some of the functionals' spread may come from that.", "HSE06": 2.0, "HISS": 2.18, "r²SCAN": 1.93, "r²SCAN+rVV10": 1.92, "RPBE": 1.69}], "agreement": {"margin": 0.05, "all methods": {"on_each_member's_sign": {"agree": 2, "disagree": 0}, "on_each_pair's_order": {"agree": 1, "disagree": 0}}, "HISS against HSE06": {"on_each_member's_sign": {"agree": 2, "disagree": 0}, "on_each_pair's_order": {"agree": 1, "disagree": 0}, "mean_difference": 0.145, "mean_absolute_difference_as_percent_of_the_mean_size": 11.2, "mean_absolute_difference_in_changes_between_members_as_percent_of_their_mean_size": 5.0}, "r²SCAN against HSE06": {"on_each_member's_sign": {"agree": 2, "disagree": 0}, "on_each_pair's_order": {"agree": 1, "disagree": 0}, "mean_difference": -0.065, "mean_absolute_difference_as_percent_of_the_mean_size": 5.0, "mean_absolute_difference_in_changes_between_members_as_percent_of_their_mean_size": 0.7}}}, {"quantity": "the reaction energy, in eV", "methods_and_checks": [{"for": ["H that leaves"], "about": "Plane-wave PAW DFT, with waves that fade out about a cutoff of 510 eV and end at 561, the one k-point (¼, ¼, ¼) and 0.01 eV of Gaussian smearing. A learned potential proposed each route, and r²SCAN and HSE06 each relaxed its ends and its elastic band, unless a member's note says otherwise. The other hybrids are single points on HSE06's path, and the other functionals on r²SCAN's. Each member has its own lowest route, so the partner atoms can differ, as well as what the series changes. A route has a start and an end. Each is this route's own local minimum, with the reactants or the products side by side, and their lowest form can lie well under it. Against 10 measured activation energies of H₂'s reaction with dangling bonds and of the H's loss, with zero-point terms, HSE06 was 0.35 eV off on average (16% of their size). That missed our marks, but beat predicting no change between like cases. The others' mean misses were: HISS 0.36 eV (17%), r²SCAN 0.39 eV (18%). At the Si and Ge of a channel, its barriers counted from H₂ in the gas were on average 0.33 eV too low (21%), and its energies to free an H atom 0.48 eV too high (18%). Some of the measured barriers count from H₂ dissolved in the oxide, which could move that first error by 0.1 eV (6%) either way. Those are all in Si, SiGe, SiC or SiO₂, and no other material's, passivant's or step's energy was checked."}, {"for": ["H₂"], "about": "Plane-wave PAW DFT, with waves that fade out about a cutoff of 510 eV and end at 561, the one k-point (¼, ¼, ¼) and 0.01 eV of Gaussian smearing. A learned potential proposed each route, and r²SCAN and HSE06 each relaxed its ends and its elastic band, unless a member's note says otherwise. The other hybrids are single points on HSE06's path, and the other functionals on r²SCAN's. Each member has its own lowest route, so the partner atoms can differ, as well as what the series changes. A route has a start and an end. Each is this route's own local minimum, with the reactants or the products side by side, and their lowest form can lie well under it. A site alone was relaxed once from the clean stack's structure, with no search for lower forms. Against 10 measured activation energies of H₂'s reaction with dangling bonds and of the H's loss, with zero-point terms, HSE06 was 0.35 eV off on average (16% of their size). That missed our marks, but beat predicting no change between like cases. The others' mean misses were: HISS 0.36 eV (17%), r²SCAN 0.39 eV (18%). At the Si and Ge of a channel, its barriers counted from H₂ in the gas were on average 0.33 eV too low (21%), and its energies to free an H atom 0.48 eV too high (18%). Some of the measured barriers count from H₂ dissolved in the oxide, which could move that first error by 0.1 eV (6%) either way. Those are all in Si, SiGe, SiC or SiO₂, and no other material's, passivant's or step's energy was checked."}], "members": [{"member": "H that leaves", "note": "The step is H in the O vacancy → the vacancy + H on a nearby anion, in a cell of charge +1.", "HSE06": 1.39, "HISS": 1.48, "r²SCAN": 1.46}, {"member": "H₂", "note": "The step is the O vacancy + H₂ → 2 H on its cations. The two paths differ in whether O173–Hf208 changes, so some of the functionals' spread may come from that.", "HSE06": -1.7, "HISS": -1.83, "r²SCAN": -1.66, "r²SCAN+rVV10": -1.65, "RPBE": -1.38}], "agreement": {"margin": 0.05, "all methods": {"on_each_member's_sign": {"agree": 2, "disagree": 0}, "on_each_pair's_order": {"agree": 1, "disagree": 0}}, "HISS against HSE06": {"on_each_member's_sign": {"agree": 2, "disagree": 0}, "on_each_pair's_order": {"agree": 1, "disagree": 0}, "mean_difference": -0.02, "mean_absolute_difference_as_percent_of_the_mean_size": 7.1, "mean_absolute_difference_in_changes_between_members_as_percent_of_their_mean_size": 7.1}, "r²SCAN against HSE06": {"on_each_member's_sign": {"agree": 2, "disagree": 0}, "on_each_pair's_order": {"agree": 1, "disagree": 0}, "mean_difference": 0.055, "mean_absolute_difference_as_percent_of_the_mean_size": 3.6, "mean_absolute_difference_in_changes_between_members_as_percent_of_their_mean_size": 1.0}}}]}